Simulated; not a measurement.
{"formula": "Sc2Mo3O12", "space_group": "Pbcn", "property": "Seebeck coefficient against doping and temperature", "of": {"carriers": "holes"}, "method": {"name": "Boltzmann equation at a constant relaxation time, on HSE06's bands without spin–orbit coupling, as our own script fitted them to its levels and r²SCAN's", "program": "The DFT code and BoltzTraP2 26.3.1", "known_error": "In our only tests with gaps over 1 eV in r²SCAN, on three oxides and TiCoSb, whose gaps reach 2.2 eV, it fell short of all 14 measured coefficients, typically by a third. Those tests were with spin–orbit coupling. Our checks add no k-points between the lines that a note describes, so a value can occasionally be off by several times what they show, above all where many bands cross near an edge, as in a supercell."}, "notes": ["Each mass is that of one parabolic band with as many holes and the same conductivity or Seebeck coefficient.", "The values without an axis are for grains of all orientations side by side.", "While one sign of carrier conducts, the coefficient depends on how the relaxation time changes with energy, and not on its length. The second set of values has scattering in proportion to the density of states, which in doped crystals missed measurements by more, nearly always falling short, and sometimes had the wrong sign.", "Doping only moves the Fermi level in the static crystal's bands, which is crude at 10²¹ per cm³. Phonon drag and polarons are left out, and whether the crystal can be so doped or so heated isn't calculated.", "The remaining notes are on the crystal's structure and ground state.", "In a wide-gap oxide of Ti, V, Nb, Ta, Mo or W, the gap in r²SCAN is typically 0 to 15% below the measured edge of absorption, by our tests."], "caution": "Some of these results are doubtful; see the notes after them.", "structure": {"cell": {"a": 13.296, "b": 9.591, "c": 9.686}, "sites": [["Sc", "8d", 0.119, 0.2492, 0.0349], ["Mo", "4c", 0, 0.9753, 0.25], ["Mo", "8d", 0.1447, 0.3968, 0.3804], ["O", "8d", 0.0275, 0.3231, 0.4225], ["O", "8d", 0.0592, 0.13, 0.8749], ["O", "8d", 0.0909, 0.0824, 0.1706], ["O", "8d", 0.1402, 0.4216, 0.9074], ["O", "8d", 0.1709, 0.3638, 0.2049], ["O", "8d", 0.2386, 0.3226, 0.4859]], "relaxed_in": "r²SCAN", "starting_structure": "a calculated one from the Materials Project"}, "values": {"net_doping_per_cm3": [1e+18, 1e+19, 1e+20, 1e+21], "seebeck_coefficient_microvolt_per_K": {"300 K": [710, 512, 316, 134], "600 K": [800, 602, 404, 211], "900 K": [848, 650, 452, 256]}, "seebeck_coefficient_with_scattering_by_density_of_states_microvolt_per_K": {"300 K": [630, 432, 238, 66], "600 K": [739, 541, 344, 154], "900 K": [800, 602, 404, 211]}, "seebeck_coefficient_by_axis_microvolt_per_K": {"a": {"300 K": [711, 513, null, null], "600 K": [null, null, null, null], "900 K": [null, null, null, null]}, "b": {"300 K": [702, 504, 307, 118], "600 K": [786, 588, 390, 196], "900 K": [836, 637, 439, 244]}, "c": {"300 K": [719, 521, 324, 140], "600 K": [802, 604, 406, 212], "900 K": [844, 645, 447, 250]}}, "conductivity_over_relaxation_time_1e18_per_ohm_m_s": {"300 K": [0.0043, 0.043, 0.42, 3.3], "600 K": [0.0022, 0.022, 0.22, 1.9], "900 K": [0.0015, 0.015, 0.15, 1.4]}, "conductivity_over_relaxation_time_by_axis_1e18_per_ohm_m_s": {"a": {"300 K": [0.0026, 0.026, null, null], "600 K": [null, null, null, null], "900 K": [null, null, null, null]}, "b": {"300 K": [0.0055, 0.055, 0.53, 4.0], "600 K": [0.0026, 0.025, 0.25, 2.2], "900 K": [0.0017, 0.017, 0.16, 1.5]}, "c": {"300 K": [0.0049, 0.049, 0.48, 3.9], "600 K": [0.0026, 0.026, 0.26, 2.3], "900 K": [0.0018, 0.018, 0.18, 1.7]}}, "fermi_level_below_the_valence_band_top_eV": {"300 K": [-0.15, -0.09, -0.03, 0.04], "600 K": [-0.38, -0.26, -0.14, -0.01], "900 K": [-0.63, -0.45, -0.27, -0.08]}, "conductivity_mass_in_electron_masses": {"300 K": [6.5, 6.5, 6.7, 8.6], "600 K": [13, 13, 13, 15], "900 K": [18, 18, 19, 20]}, "seebeck_mass_in_electron_masses": {"300 K": [5.4, 5.4, 5.4, 5.2], "600 K": [5.4, 5.4, 5.4, 5.3], "900 K": [5.2, 5.2, 5.2, 5.1]}, "highest_power_factor_over_relaxation_time_1e10_W_per_m_K2_s": {"300 K": 6.5, "600 K": 8.6, "900 K": 9.3}, "doping_at_that_power_factor_per_cm3": {"300 K": 6e+20, "600 K": 1e+21, "900 K": 1e+21}, "seebeck_coefficient_at_that_power_factor_microvolt_per_K": {"300 K": 177, "600 K": 211, "900 K": 256}, "gap_of_these_bands_eV": 5.15}, "ground_state": {"method": "r²SCAN", "program": "dft", "energy_above_hull_meV_per_atom": 0, "magnetic_order": "none"}, "notes_on_the_results": {"notes": ["The holes are so heavy that they may hop rather than move in bands, which the calculation assumes.", "The bands are r²SCAN's, corrected by a fit to HSE06's own levels at 33 k-points. Near the edges the fit misses a point that is left out of it by about 1 meV, on average.", "The bands have a gap of 5.15 eV, against a gap of 4.05 eV in r²SCAN.", "These bands leave out spin–orbit coupling, which in so large a cell could need more than the 108 GiB of memory that we gave a run. It would change the coefficient wherever it splits or moves a band's edge. In the DFT code's r²SCAN, the bands have a gap of 4.05 eV with it, and a gap of 4.05 eV without.", "The sums count the calculated bands' states within 1.2 eV of the band edges, with BoltzTraP2's limit on the Fermi function's argument (fd._FD_XMAX) set to 60. For the second set, our script finds the mean squared velocity at each energy in bins of 0.005 meV, on up to eight randomly shifted k-meshes.", "BoltzTraP2 interpolated the bands from 225 k-points that symmetry leaves distinct, and misses further points near the edges by about 2 meV. The crystal's lattice planes lie up to 13.3 Å apart, so each k-point near a band edge was put on a line of 16 across the zone, at right angles to those planes. As a check, the sums were repeated with lines of half as many, and with a Fourier series that is smoother from one line to the next, each time with other random shifts. That changes the given tables of Seebeck coefficients and conductivities by 5% or less, with a coefficient's size taken as at least 86 μV/K and at most 500. Any that it changes by over 5%, or doesn't give, is null, as is an axis's coefficient wherever its conductivity is. So is any mass or power factor that rests on one, or itself changes by over 10%, or whose best doping isn't settled.", "The highest power factor is sought among the dopings of 10¹⁷ to 10²¹ per cm³ that give the coefficient the carriers' own sign, and leave the Fermi level within 0.5 eV of the gap. At 600 and 900 K it is still rising at one of those limits."]}, "run_times": {"this_property": ["r²SCAN single point with band energies, 4 runs (68 atoms, 8 k-points): from 14 s (bands at 3 k-points) to 57 s (bands at 39 k-points) on 16 vCPUs (AMD EPYC), summing to 2.6 min.", "Gaussian-process model of a hybrid's correction to the bands, 3 runs: 1 to 2 s each on 4 vCPUs (AMD EPYC), summing to 4 s.", "HSE06 single point with band energies, 5 runs (68 atoms, 4 k-points, bands at 6 k-points, light settings): 44 to 67 s each on 32 vCPUs (AMD EPYC), summing to 4.5 min.", "r²SCAN single point with band energies, 4 runs (68 atoms, 8 k-points): from 62 s (bands at 43 k-points) to 4.3 min (bands at 44 k-points) on 16 vCPUs (Intel Xeon), summing to 11 min.", "BoltzTraP2, band interpolation and Boltzmann transport, 3 runs (68 atoms, 78 bands): from 34 s (125 irreducible k-points) to 44 s (225 irreducible k-points) on 4 vCPUs (AMD EPYC), summing to 2.0 min.", "Together these used 6.2 vCPU-hours."]}}